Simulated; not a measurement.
{"formula": "C17H11ClO2", "space_group": "P2_1", "property": "electric field gradients and quadrupole couplings", "method": {"name": "r²SCAN+rVV10", "program": "dft", "known_error": "In our tests on 74 crystals, 83 quadrupole couplings of various elements lay typically 10% from the measured ones, and within 25% four times in five, though small ones can be far off."}, "notes": ["The gradients are for atoms at rest. Vzz is the tensor's principal value of largest size. A coupling is the size of eQVzz/h, for the isotope's tabulated quadrupole moment Q (Stone, IAEA, INDC(NDS)-0833, 2021). A site's number counts its element's sites in the structure's order.", "Our tests had no ²H. Where water or a CH₃, NH₃ or NH₄ group turns, a measured coupling is an average, and can be far smaller.", "The remaining notes are on the crystal's structure and ground state.", "In a crystal of molecules, the gap in r²SCAN+rVV10 was typically 35 to 45% narrower than by G₀W₀ in our tests."], "caution": "Some of these results are doubtful; see the notes after them.", "values": {"sites": {"C1": {"Vzz_1e21_V_per_m2": 3.11, "asymmetry": 0.06}, "C2": {"Vzz_1e21_V_per_m2": 3.29, "asymmetry": 0.15}, "C3": {"Vzz_1e21_V_per_m2": 3.05, "asymmetry": 0.07}, "C4": {"Vzz_1e21_V_per_m2": 2.75, "asymmetry": 0.06}, "C5": {"Vzz_1e21_V_per_m2": 3.46, "asymmetry": 0.12}, "C6": {"Vzz_1e21_V_per_m2": 3.76, "asymmetry": 0.06}, "C7": {"Vzz_1e21_V_per_m2": 2.4, "asymmetry": 0.26}, "C8": {"Vzz_1e21_V_per_m2": 2.68, "asymmetry": 0.06}, "C9": {"Vzz_1e21_V_per_m2": 2.28, "asymmetry": 0.51}, "C10": {"Vzz_1e21_V_per_m2": -3.66, "asymmetry": 0.59}, "C11": {"Vzz_1e21_V_per_m2": 2.63, "asymmetry": 0.22}, "C12": {"Vzz_1e21_V_per_m2": 2.16, "asymmetry": 0.37}, "C13": {"Vzz_1e21_V_per_m2": 4.61, "asymmetry": 0.2}, "C14": {"Vzz_1e21_V_per_m2": -3.29, "asymmetry": 0.84}, "C15": {"Vzz_1e21_V_per_m2": 1.78, "asymmetry": 0.31}, "C16": {"Vzz_1e21_V_per_m2": 3.28, "asymmetry": 0.8}, "C17": {"Vzz_1e21_V_per_m2": 2.22, "asymmetry": 0.53}, "H1": {"Vzz_1e21_V_per_m2": 2.84, "asymmetry": 0.05, "isotope": "2H", "quadrupole_coupling_size_MHz": 0.196, "highest_NQR_line_MHz": 0.15}, "H2": {"Vzz_1e21_V_per_m2": 2.88, "asymmetry": 0.07, "isotope": "2H", "quadrupole_coupling_size_MHz": 0.199, "highest_NQR_line_MHz": 0.153}, "H3": {"Vzz_1e21_V_per_m2": 2.84, "asymmetry": 0.06, "isotope": "2H", "quadrupole_coupling_size_MHz": 0.196, "highest_NQR_line_MHz": 0.15}, "H4": {"Vzz_1e21_V_per_m2": 2.86, "asymmetry": 0.06, "isotope": "2H", "quadrupole_coupling_size_MHz": 0.198, "highest_NQR_line_MHz": 0.151}, "H5": {"Vzz_1e21_V_per_m2": 2.9, "asymmetry": 0.07, "isotope": "2H", "quadrupole_coupling_size_MHz": 0.2, "highest_NQR_line_MHz": 0.154}, "H6": {"Vzz_1e21_V_per_m2": 2.87, "asymmetry": 0.06, "isotope": "2H", "quadrupole_coupling_size_MHz": 0.198, "highest_NQR_line_MHz": 0.152}, "H7": {"Vzz_1e21_V_per_m2": 2.83, "asymmetry": 0.04, "isotope": "2H", "quadrupole_coupling_size_MHz": 0.195, "highest_NQR_line_MHz": 0.149}, "H8": {"Vzz_1e21_V_per_m2": 2.81, "asymmetry": 0.05, "isotope": "2H", "quadrupole_coupling_size_MHz": 0.194, "highest_NQR_line_MHz": 0.148}, "H9": {"Vzz_1e21_V_per_m2": 2.87, "asymmetry": 0.06, "isotope": "2H", "quadrupole_coupling_size_MHz": 0.198, "highest_NQR_line_MHz": 0.152}, "H10": {"Vzz_1e21_V_per_m2": 2.95, "asymmetry": 0.06, "isotope": "2H", "quadrupole_coupling_size_MHz": 0.204, "highest_NQR_line_MHz": 0.156}, "H11": {"Vzz_1e21_V_per_m2": 2.78, "asymmetry": 0.08, "isotope": "2H", "quadrupole_coupling_size_MHz": 0.192, "highest_NQR_line_MHz": 0.148}, "O1": {"Vzz_1e21_V_per_m2": 14.6, "asymmetry": 0.4, "isotope": "17O", "quadrupole_coupling_size_MHz": 9.01, "highest_NQR_line_MHz": 2.63}, "O2": {"Vzz_1e21_V_per_m2": -18.0, "asymmetry": 0.3, "isotope": "17O", "quadrupole_coupling_size_MHz": 11.1, "highest_NQR_line_MHz": 3.28}, "Cl": {"Vzz_1e21_V_per_m2": 35.5, "asymmetry": 0.16, "Vzz_axis": "towards a neighbouring C", "isotope": "35Cl", "quadrupole_coupling_size_MHz": 70.2, "highest_NQR_line_MHz": 35.2}}}, "structure": {"cell": {"a": 8.019, "b": 5.908, "c": 13.503, "beta": 89.76}, "sites": [["C", "2a", 0.027, 0, 0.0864], ["C", "2a", 0.0684, 0.0892, 0.8292], ["C", "2a", 0.0985, 0.6318, 0.1512], ["C", "2a", 0.1073, 0.337, 0.3953], ["C", "2a", 0.1395, 0.4614, 0.8912], ["C", "2a", 0.1464, 0.8364, 0.1086], ["C", "2a", 0.1473, 0.3463, 0.4954], ["C", "2a", 0.153, 0.1515, 0.3363], ["C", "2a", 0.188, 0.2552, 0.8489], ["C", "2a", 0.2349, 0.1637, 0.5321], ["C", "2a", 0.2393, 0.9683, 0.375], ["C", "2a", 0.281, 0.9737, 0.4755], ["C", "2a", 0.3654, 0.2198, 0.8245], ["C", "2a", 0.3685, 0.9331, 0.632], ["C", "2a", 0.367, 0.827, 0.542], ["C", "2a", 0.4277, -0.0182, 0.809], ["C", "2a", 0.4345, 0.8614, 0.725], ["H", "2a", 0.0644, 0.1583, 0.0523], ["H", "2a", 0.0398, 0.477, 0.3626], ["H", "2a", 0.1068, 0.9289, 0.7972], ["H", "2a", 0.112, 0.4882, 0.5417], ["H", "2a", 0.1196, 0.1502, 0.2587], ["H", "2a", 0.192, 0.5056, 0.1685], ["H", "2a", 0.2342, 0.587, 0.9071], ["H", "2a", 0.2771, 0.8686, 0.0937], ["H", "2a", 0.2746, 0.8265, 0.3284], ["H", "2a", 0.4199, 0.663, 0.5265], ["H", "2a", 0.4919, 0.6954, 0.7259], ["O", "2a", 0.289, 0.14, 0.6274], ["O", "2a", 0.4663, 0.3738, 0.8217], ["Cl", "2a", 0.5086, 0.8769, 0.9188]], "relaxed_in": "r²SCAN+rVV10", "starting_structure": "a measured one from the Crystallography Open Database"}, "ground_state": {"method": "r²SCAN+rVV10", "program": "dft", "energy_above_hull_meV_per_atom": 255, "magnetic_order": "none"}, "notes_on_the_results": {"notes": ["By Löwdin's projections, Cl's p orbital along the axis of Vzz holds 1.26 electrons, and the two across it 1.92 each on average. These counts move charge from anions to cations, so they compare only between sites with like neighbours, and to about 0.03 electron. In our tests such counts followed large changes of a gradient, but not always those of about 10%.", "Where the asymmetry is near 1, Vzz's sign and axis say little.", "The remaining notes are on the crystal's structure and ground state.", "Its volume ends 8% smaller than in the measured structure from which it began. The calculation leaves out thermal and zero-point expansion."]}, "run_times": {"this_property": ["r²SCAN+rVV10 single point with electric field gradients (62 atoms, 60 k-points): 26 s on 16 vCPUs (AMD EPYC).", "r²SCAN+rVV10 single point (62 atoms, 60 k-points): 40 s on 16 vCPUs (AMD EPYC).", "Together these used 18 vCPU-minutes."]}}